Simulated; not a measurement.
{"formula": "Na2UO3", "space_group": "C2/m", "property": "relaxed structure and formation energy", "method": {"name": "r²SCAN+U (U = 1 eV on uranium)", "program": "dft", "known_error": "On oxides and halides of Ce and uranium in our tests, it missed measured formation enthalpies by 0.04 eV per atom on average."}, "notes": ["A learned potential took the relaxation's first steps, and DFT finished it. No distortion of lower symmetry was looked for, except any that an order of spins or orbitals brings, so the crystal may be unstable against one.", "The values with spin–orbit coupling rest on a further run, with no atom moved and the spins started along c. All the others leave it out.", "The hull is built from a list of measured and predicted phases of these elements, in the same method. Most of those were relaxed by a learned potential and then loosely by DFT, which in a few left the potential's cell as it was.", "The energies of the metals with a U, and of O₂, F₂ and Cl₂, each have a shift that is fitted to measured formation enthalpies.", "A label such as Na1 counts that element's sites, in the structure's order.", "The formation energy is relative to bcc Na, uranium's fitted energy and O₂'s fitted energy.", "The moments on uranium are the spins alone, without the orbital moment, which opposes the spin and is usually as large or larger. The real moments on uranium, and their order, may be quite different, or they may vanish.", "Uranium has no stable isotope, so this crystal is radioactive.", "The formation energy isn't corrected for spin–orbit coupling.", "In our tests on UO₂, CeO₂ and CeF₃, the gap in r²SCAN+U was about 1 to 3 eV too narrow (against the measured gaps in Chen and Kaltsoyannis, J. Phys. Chem. C 126, 11426, 2022; Lukens et al., Chemical Science, 2023; and Itoh et al., Journal of Luminescence, 2009).", "r²SCAN+U can choose the wrong magnetic order, or give one to a crystal that really has none."], "caution": "Some of these results are doubtful; see the notes after them.", "values": {"formation_energy_eV_per_atom": -2.675, "energy_above_hull_meV_per_atom": 14, "band_gap_eV": 1.37, "gap_is_direct": false, "least_direct_gap_eV": 1.4, "density_g_per_cm3": 6.39, "volume_Å3_per_atom": 14.39, "magnetic_order": "ferromagnetic", "kind_of_order_is_decided_in_this_method": false, "net_moment_μB_per_formula_unit": 2.0, "band_gap_with_spin_orbit_eV": 1.31, "dimensions_of_bonding": 3, "is_polar": false, "nearest_neighbours_Å": {"U–O": 2.26, "Na–O": 2.41}, "neighbours": {"Na1": "6 O (2 at 2.41 and 4 at 2.60 Å) [NaO₆ octahedron, angles 84 to 96°]", "Na2": "6 O (4 at 2.49 and 2 at 2.50 Å) [NaO₆ octahedron, angles 81 to 99°]", "Na3": "6 O (2 at 2.46, 2 at 2.50 and 2 at 2.65 Å) [NaO₆ octahedron, angles 82 to 99°]", "U": "6 O (2 at 2.26, 2 at 2.27 and 2 at 2.29 Å) [UO₆ octahedron, angles 79 to 96°]", "O1": "2 U at 2.29 Å and 4 Na (1 at 2.41 and 3 at 2.50 Å)", "O2": "2 U at 2.26 and 2.27 Å and 4 Na at 2.46 to 2.65 Å"}, "shortest_distances_of_other_pairs_Å": {"Na–Na": 3.23, "Na–U": 3.4, "U–U": 3.46}, "lowest_mixture_of_other_formulas": [{"formula": "Na3UO4", "space_group": "Fmmm", "share_of_atoms": 0.667, "formation_energy_eV_per_atom": -2.647, "structure_is_by_analogy": true}, {"formula": "UO2", "space_group": "Cmce", "share_of_atoms": 0.25, "formation_energy_eV_per_atom": -3.696, "structure_is_from": "our own calculations"}, {"formula": "Na", "share_of_atoms": 0.083}], "energy_above_that_mixture_meV_per_atom": 14}, "structure": {"cell": {"a": 6.077, "b": 10.345, "c": 5.861, "beta": 110.4}, "sites": [["Na", "2a", 0, 0, 0], ["Na", "2d", 0, 0.5, 0.5], ["Na", "4g", 0, 0.3438, 0], ["U", "4h", 0, 0.1672, 0.5], ["O", "4i", 0.2174, 0, 0.725], ["O", "8j", 0.2438, 0.1812, 0.2831]], "relaxed_in": "r²SCAN+U (U = 1 eV on uranium)", "before_relaxation": {"source": "a calculated one from the Alexandria database", "space_group": "C2/m", "cell": {"a": 6.015, "b": 10.36, "c": 5.965, "beta": 110.09}, "sites": [["Na", "2a", 0, 0, 0], ["Na", "2d", 0, 0.5, 0.5], ["Na", "4g", 0, 0.3424, 0], ["U", "4h", 0, 0.1666, 0.5], ["O", "4i", 0.2131, 0, 0.7232], ["O", "8j", 0.2445, 0.1819, 0.285]]}}, "notes_on_the_results": {"notes": ["Through their 6 O, Na1 and Na3 each share edges with 8 Na and 4 U, and corners with 2 Na (Na–O–Na 169 to 171°) and 4 U. Through its 6 O, Na2 shares edges with 6 Na and 6 U, and corners with 6 Na (Na–O–Na 169 to 171°). Through its 6 O, U shares edges with 9 Na and 3 U, and corners with 6 Na.", "Learned potentials relaxed some other structures of this formula and put them higher, and DFT didn't calculate them. The nearest is in space group P1, and is estimated to lie about 250 meV per atom higher.", "The relaxed crystal is itself among the listed phases, one from Alexandria.", "The magnetic order is undecided, since the lowest states are too close to rank with confidence.", "Occupations of the f shells' natural orbitals, out of 1 for each spin, with U = 1 eV on uranium: U, majority 0.98 × 2, 0.15, 0.13, 0.08, 0.06, 0.05 and minority 0.11, 0.09 × 2, 0.05, 0.04, 0.03, 0.00. These 5f orbitals are found without spin–orbit coupling, which would mix them, so the real states are combinations of them.", "The electrons with a U may settle in several states, and this is the lowest that a search found in this cell.", "The band gap is indirect, from a point near k = (0, 0.36, 0.5) to Γ. Both edges of the gap belong to the majority spin. The least direct gap within one spin lies at the zone-boundary point k = (0, 0, 0.5). Here k is in the reciprocal axes of the conventional cell."]}, "run_times": {"relaxation_and_ground_state": ["The learned potential PET-OMat, first guess at the structure, which DFT may not use (12 atoms): 9 s on 4 vCPUs (Intel Xeon).", "r²SCAN+U single point, 22 runs: from 14 s (12 atoms, 36 k-points, light settings) to 5.5 min (12 atoms, 4×4×4 k-mesh, spin-polarised) on 4 vCPUs, summing to 36 min.", "r²SCAN+U single point, 8 runs (spin-polarised): from 18 s (24 atoms, 18 k-points, light settings) to 2.5 min (24 atoms, 147 k-points) on 16 vCPUs, summing to 7.5 min.", "r²SCAN+U search for the lowest filling of the orbitals, 2 runs (12 atoms, 20 k-points, spin-polarised, light settings): 28 s to 3.2 min each on 4 vCPUs (Intel Xeon).", "r²SCAN+U relaxation (12 atoms, 4×4×4 k-mesh, spin-polarised, 8 steps): 1.8 min on 16 vCPUs (Intel Xeon).", "r²SCAN+U single point with band energies, 2 runs (12 atoms, 294 k-points, spin-polarised): 66 s (bands at 95 k-points) and 68 s (bands at 19 k-points) on 16 vCPUs (Intel Xeon).", "r²SCAN+U single point with band energies (12 atoms, 36 k-points, bands at 15 k-points, spin-polarised): 51 s on 4 vCPUs (Intel Xeon).", "r²SCAN+U+SOC single point with band energies (12 atoms, 36 k-points, bands at 15 k-points): 81 s on 16 vCPUs (Intel Xeon).", "Together these used 6.1 vCPU-hours."]}}